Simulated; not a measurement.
{"material": "La₀.₅Bi₀.₅Sc₀.₅Lu₀.₅O₃/Ba₀.₅Pb₀.₅ZrO₃ on La₀.₅Bi₀.₅Sc₀.₅Lu₀.₅O₃(001)", "family": "junctions of perovskite oxides", "design": {"substrate": "La0.5Bi0.5Sc0.5Lu0.5O3", "face": "001", "first": "La0.5Bi0.5Sc0.5Lu0.5O3", "second": "Ba0.5Pb0.5ZrO3"}, "junction": "La₀.₅Bi₀.₅Sc₀.₅Lu₀.₅O₃/Ba₀.₅Pb₀.₅ZrO₃ on La₀.₅Bi₀.₅Sc₀.₅Lu₀.₅O₃(001)", "structure": "perovskite", "substrate": "La₀.₅Bi₀.₅Sc₀.₅Lu₀.₅O₃", "face": "(001)", "method": {"program": "dft", "version": "0.2.0 for most permittivities and relaxations of superlattices", "settings": "PAW at 520 eV. Each layer is relaxed in r²SCAN as a strained bulk crystal. Its band edges are those of a dielectric-dependent hybrid, which is PBE0 with its share of exact exchange set once to the inverse of the layer's electronic permittivity in r²SCAN. r²SCAN adds the shifts from a finer k-mesh and from spin–orbit coupling. The potentials at the atoms of an r²SCAN superlattice line up the two layers, whose middles are held while the interfaces relax, and the barriers are the mean of its two interfaces'."}, "check_against_measurements": {"summary": "The barrier for holes was compared with five measured junctions (Schafranek et al., 2011; Treske et al., 2015; Baniecki et al., 2017; Kim et al., 2019; Hoffmann et al., 2026), which are too few for a verdict. Two of the five are photoemission values that their authors think 0.3 and 0.4 eV too small, and two more junctions were left out since laboratories disagree. Its mean error was 0.58 eV in a value, more than the measured values' mean size of 0.34 eV, and 0.43 eV in a change between two junctions, which beats predicting no change (0.73 eV) only through one of the five. Two barriers calculated as 1.1 eV were measured as 0.16 and 0.30 eV, and one calculated as −0.54 eV as 0.15 eV. HSE06, which hadn't been chosen beforehand, did better on the same five, with 0.37 eV in a value and 0.16 eV in a change. The barrier for electrons did worse than predicting no change, with a mean error of 1.2 eV on six junctions, whose values were derived from valence offsets and gaps, or from tunnelling fits that their authors call underestimates (Kim et al., 2017 and 2019; Cho et al., 2021). Alloys and the gaps are unchecked.", "properties": {"barrier for holes": {"bar": "missed, with too few cases, an error in a change of 0.43 eV, against a bar of 0.35 and 0.73 for predicting no change, and an error in a value of 0.58 eV, against a bar of 0.17", "least_change_taken_as_resolved": "0.75 eV"}}, "failed": {"barrier for electrons": "an error in a change of 0.83 eV, against a bar of 0.13 and 0.27 for predicting no change"}}, "warnings": "An alloy is one small ordered cell, the interfaces are undoped, and the atoms don't vibrate. Whether a layer could be grown, or would relax its strain, separate or take another structure, is untested. Each bulk layer keeps a centre of inversion, so a ferroelectric is calculated unpolarised. The superlattice's free planes can polarise. In five junctions with a titanate, barring their moves in the plane changed the r²SCAN line-up by up to 0.05 eV. Relaxed in the DFT code's r²SCAN, eleven alloys' lattice constants lay from 0.1% below to 0.8% above the interpolated ones, so an alloy's strains can be out by that much. Two B cations in equal amounts are in rock-salt order, whose gap may be far from a random alloy's. The layers share an AO plane at one interface and a BO₂ plane at the other, and the barriers are the mean of the two. Those planes leave no charge even where the cations' valences differ, so any electron gas is left out.", "definitions": "The barrier for electrons is the second layer's conduction edge less the first's, and that for holes is the first's valence edge less the second's. Of the four methods, the last is the result, and the only one that the check against measurements speaks of. The substrate only sets the lattice in the plane. Strain is positive under tension, against a lattice that in an alloy is interpolated linearly between calculated ones.", "barriers_from_the_first_layer_into_the_second_eV": {"r²SCAN": {"electrons": -0.474, "holes": 0.262}, "HSE06": {"electrons": -0.459, "holes": 0.226}, "dielectric-dependent hybrid": {"electrons": -0.476, "holes": 0.218}, "that hybrid with spin–orbit coupling": {"electrons": 0.052, "holes": 0.232}}, "calculated_alignment": "between straddling and staggered, as one barrier is under 0.1 eV", "layers": [{"material": "La₀.₅Bi₀.₅Sc₀.₅Lu₀.₅O₃", "is_an_ordered_model_of_an_alloy": true, "strains_along_the_cell_vectors_in_the_plane_percent": [0.0, 0.0], "principal_strains_in_the_plane_percent": [0.0, 0.0], "strain_along_the_growth_percent": 0.19, "mean_bonds_A": {"Sc–O": 2.124, "Lu–O": 2.212}, "mean_B_O_B_angles_degrees": {"in the plane": 142.9, "across the plane": 142.4}, "electronic_permittivity_r2scan": 5.12, "share_of_exact_exchange": 0.195, "orbitals_of_the_edges_r2scan": {"valence": {"O 2p": 0.779, "Lu 4f": 0.032, "La 5d": 0.01, "La 4f": 0.011, "Bi 6s": 0.142, "Bi 6p": 0.019}, "conduction": {"O 2s": 0.06, "O 2p": 0.166, "Sc 3d": 0.115, "Lu 5d": 0.088, "La 5d": 0.018, "La 4f": 0.026, "Bi 6s": 0.007, "Bi 6p": 0.51}}, "gap_eV": {"r²SCAN": 3.552, "HSE06": 4.309, "dielectric-dependent hybrid": 4.615, "that hybrid with spin–orbit coupling": 3.942}, "structure_before_relaxing_A": {"symbols": ["O", "O", "O", "O", "O", "O", "O", "O", "O", "O", "O", "O", "Sc", "Lu", "Lu", "Sc", "La", "Bi", "La", "Bi"], "cell": [[5.807, 0.0, 0.0], [0.0, 5.807, 0.0], [0.0, 0.0, 8.213]], "positions": [[1.306575, 1.596925, -0.205308], [4.210075, 1.306575, 0.205308], [1.596925, 4.500425, -0.205308], [4.500425, 4.210075, 0.205308], [0.290373, 0.0, 2.05325], [2.613127, 2.9035, 2.05325], [1.306575, 1.596925, 4.311808], [4.210075, 1.306575, 3.901192], [1.596925, 4.500425, 4.311808], [4.500425, 4.210075, 3.901192], [-0.290373, 0.0, 6.15975], [3.193873, 2.9035, 6.15975], [0.0, 0.0, 0.0], [2.9035, 2.9035, 0.0], [0.0, 0.0, 4.1065], [2.9035, 2.9035, 4.1065], [2.9035, 0.0, 2.05325], [0.0, 2.9035, 2.05325], [2.9035, 0.0, 6.15975], [0.0, 2.9035, 6.15975]]}, "structure_after_relaxing_A": {"symbols": ["O", "O", "O", "O", "O", "O", "O", "O", "O", "O", "O", "O", "Sc", "Lu", "Lu", "Sc", "La", "Bi", "La", "Bi"], "cell": [[5.807, 0.0, 0.0], [0.0, 5.807, 0.0], [0.001238, 0.037966, 8.22886]], "positions": [[1.082777, 1.799474, 7.683099], [4.016313, 1.062896, 0.389382], [1.791925, 4.78207, 7.839478], [4.725461, 4.045492, 0.545761], [0.616805, 0.224248, 2.008659], [2.185894, 3.116419, 2.098884], [1.169734, 1.821627, 4.683348], [3.938007, 1.140257, 3.7282], [1.870231, 4.704709, 4.50066], [4.638503, 4.023338, 3.545512], [5.191433, -0.186282, 6.220201], [3.622344, 2.728547, 6.129976], [0.0, 0.0, 0.0], [2.9035, 2.9035, 0.0], [0.000619, 0.018983, 4.11443], [2.904119, 2.922483, 4.11443], [2.930401, -0.233195, 2.06214], [-0.071339, 2.74003, 2.051104], [2.877837, 0.271161, 6.16672], [0.072577, 3.104936, 6.177756]]}}, {"material": "Ba₀.₅Pb₀.₅ZrO₃", "is_an_ordered_model_of_an_alloy": true, "strains_along_the_cell_vectors_in_the_plane_percent": [-1.51, -1.51], "principal_strains_in_the_plane_percent": [-1.51, -1.51], "strain_along_the_growth_percent": 1.62, "mean_bonds_A": {"Zr–O": 2.098}, "mean_B_O_B_angles_degrees": {"in the plane": 162.2, "across the plane": 164.5}, "electronic_permittivity_r2scan": 5.15, "share_of_exact_exchange": 0.194, "orbitals_of_the_edges_r2scan": {"valence": {"O 2p": 0.777, "Pb 6s": 0.215}, "conduction": {"O 2p": 0.017, "Zr 4d": 0.941, "Pb 6p": 0.036}}, "gap_eV": {"r²SCAN": 3.34, "HSE06": 4.076, "dielectric-dependent hybrid": 4.357, "that hybrid with spin–orbit coupling": 4.225}, "structure_before_relaxing_A": {"symbols": ["O", "O", "O", "O", "O", "O", "O", "O", "O", "O", "O", "O", "Zr", "Zr", "Zr", "Zr", "Ba", "Pb", "Ba", "Pb"], "cell": [[5.807, 0.0, 0.0], [0.0, 5.807, 0.0], [0.0, 0.0, 8.41545]], "positions": [[1.306575, 1.596925, -0.210366], [4.210075, 1.306575, 0.210366], [1.596925, 4.500425, -0.210366], [4.500425, 4.210075, 0.210366], [0.290378, 0.0, 2.103863], [2.613122, 2.9035, 2.103863], [1.306575, 1.596925, 4.418091], [4.210075, 1.306575, 3.997359], [1.596925, 4.500425, 4.418091], [4.500425, 4.210075, 3.997359], [-0.290378, 0.0, 6.311588], [3.193878, 2.9035, 6.311588], [0.0, 0.0, 0.0], [2.9035, 2.9035, 0.0], [0.0, 0.0, 4.207725], [2.9035, 2.9035, 4.207725], [2.9035, 0.0, 2.103863], [0.0, 2.9035, 2.103863], [2.9035, 0.0, 6.311588], [0.0, 2.9035, 6.311588]]}, "structure_after_relaxing_A": {"symbols": ["O", "O", "O", "O", "O", "O", "O", "O", "O", "O", "O", "O", "Zr", "Zr", "Zr", "Zr", "Ba", "Pb", "Ba", "Pb"], "cell": [[5.807, 0.0, 0.0], [0.0, 5.807, 0.0], [0.0, 0.0, 8.473986]], "positions": [[1.261883, 1.641642, 8.232981], [4.155289, 1.251772, 0.000117], [1.651711, 4.555228, 8.473869], [4.545117, 4.165358, 0.241005], [0.136143, 0.253502, 2.118496], [2.649723, 2.767481, 2.118496], [1.261883, 1.641642, 4.477998], [4.155289, 1.251772, 4.236876], [1.651711, 4.555228, 4.23711], [4.545117, 4.165358, 3.995988], [5.670857, -0.253502, 6.355489], [3.157277, 3.039519, 6.355489], [-0.0, -0.0, 0.0], [2.9035, 2.9035, 0.0], [-0.0, -0.0, 4.236993], [2.9035, 2.9035, 4.236993], [2.95886, -0.055397, 2.118496], [0.133176, 2.770008, 2.118496], [2.84814, 0.055397, 6.355489], [-0.133176, 3.036992, 6.355489]]}}], "superlattice": {"thicknesses_A": {"Ba₀.₅Pb₀.₅ZrO₃": 23.3, "La₀.₅Bi₀.₅Sc₀.₅Lu₀.₅O₃": 26.7}, "atoms_held": [1, 3, 6, 8, 11, 14, 17, 20, 23, 26, 29, 31, 34, 36, 39, 42, 45, 48, 51, 53, 56, 59, 63, 66, 70, 73, 76, 79, 82, 85, 89, 92, 95, 98, 102, 105, 108, 111, 115, 118], "structure_before_relaxing_A": {"symbols": ["O", "O", "O", "O", "O", "O", "O", "O", "O", "O", "O", "O", "O", "O", "O", "O", "O", "O", "O", "O", "O", "O", "O", "O", "O", "O", "O", "O", "O", "O", "O", "O", "O", "Zr", "Zr", "Zr", "Zr", "Zr", "Zr", "Zr", "Zr", "Zr", "Zr", "Zr", "Ba", "Ba", "Ba", "Pb", "Pb", "Pb", "Ba", "Ba", "Pb", "Pb", "Pb", "O", "O", "O", "O", "O", "O", "O", "O", "O", "O", "O", "O", "O", "O", "O", "O", "O", "O", "O", "O", "O", "O", "O", "O", "O", "O", "O", "O", "O", "O", "O", "O", "O", "O", "O", "O", "O", "O", "O", "Sc", "Sc", "Sc", "Lu", "Lu", "Lu", "Lu", "Lu", "Lu", "Lu", "Sc", "Sc", "Sc", "La", "La", "La", "Bi", "Bi", "Bi", "La", "La", "La", "La", "Bi", "Bi", "Bi"], "cell": [[5.807, 0.0, 0.0], [0.0, 5.807, 0.0], [0.004024, 0.12339, 50.047256]], "positions": [[1.265907, 1.765032, 49.806252], [1.261883, 1.641642, 8.232981], [1.261883, 1.641642, 16.706967], [4.155289, 1.251772, 8.474103], [4.155289, 1.251772, 16.948089], [1.655734, 4.678618, 50.04714], [1.651711, 4.555228, 8.473869], [1.651711, 4.555228, 16.947855], [4.545117, 4.165358, 8.714991], [4.545117, 4.165358, 17.188977], [0.136143, 0.253502, 2.118496], [0.136143, 0.253502, 10.592482], [0.136143, 0.253502, 19.066468], [2.649723, 2.767481, 2.118496], [2.649723, 2.767481, 10.592482], [2.649723, 2.767481, 19.066468], [1.261883, 1.641642, 4.477998], [1.261883, 1.641642, 12.951984], [1.261883, 1.641642, 21.42597], [4.155289, 1.251772, 4.236876], [4.155289, 1.251772, 12.710862], [4.155289, 1.251772, 21.184848], [1.651711, 4.555228, 4.23711], [1.651711, 4.555228, 12.711096], [1.651711, 4.555228, 21.185082], [4.545117, 4.165358, 3.995988], [4.545117, 4.165358, 12.469974], [4.545117, 4.165358, 20.94396], [5.670857, 5.553498, 6.355489], [5.670857, 5.553498, 14.829475], [3.157277, 3.039519, 6.355489], [3.157277, 3.039519, 14.829475], [3.157277, 3.039519, 23.303461], [0.0, 0.0, 0.0], [5.807, 5.807, 8.473986], [5.807, 5.807, 16.947972], [2.9035, 2.9035, 8.473986], [2.9035, 2.9035, 16.947972], [5.807, 5.807, 4.236993], [5.807, 5.807, 12.710979], [5.807, 5.807, 21.184965], [2.9035, 2.9035, 4.236993], [2.9035, 2.9035, 12.710979], [2.9035, 2.9035, 21.184965], [2.95886, 5.751603, 2.118496], [2.95886, 5.751603, 10.592482], [2.95886, 5.751603, 19.066468], [0.133176, 2.770008, 2.118496], [0.133176, 2.770008, 10.592482], [0.133176, 2.770008, 19.066468], [2.84814, 0.055397, 6.355489], [2.84814, 0.055397, 14.829475], [5.673824, 3.036992, 6.355489], [5.673824, 3.036992, 14.829475], [5.673824, 3.036992, 23.303461], [1.081849, 1.771, 24.814916], [1.083087, 1.808966, 33.043776], [1.084325, 1.846932, 41.272636], [4.016623, 1.072388, 25.750058], [4.017861, 1.110354, 33.978918], [4.019099, 1.14832, 42.207778], [4.016313, 1.062896, 0.389382], [1.790997, 4.753596, 24.971295], [1.792235, 4.791562, 33.200154], [1.793473, 4.829528, 41.429014], [4.725771, 4.054984, 25.906438], [4.727009, 4.09295, 34.135298], [4.728247, 4.130916, 42.364158], [4.725461, 4.045492, 0.545761], [0.617115, 0.23374, 27.369336], [0.618353, 0.271706, 35.598196], [0.619591, 0.309672, 43.827056], [2.186204, 3.125911, 27.45956], [2.187442, 3.163877, 35.68842], [2.18868, 3.201843, 43.91728], [1.170044, 1.831119, 30.044024], [1.171282, 1.869085, 38.272884], [1.17252, 1.907051, 46.501744], [3.938317, 1.149749, 29.088876], [3.939555, 1.187715, 37.317736], [3.940793, 1.225681, 45.546596], [1.870541, 4.714201, 29.861336], [1.871779, 4.752167, 38.090196], [1.873017, 4.790133, 46.319056], [4.638813, 4.03283, 28.906188], [4.640051, 4.070796, 37.135048], [4.641289, 4.108762, 45.363908], [5.190505, 5.592244, 23.352018], [5.191743, 5.63021, 31.580878], [5.192981, 5.668176, 39.809738], [5.194219, 5.706142, 48.038598], [3.622654, 2.738039, 31.490653], [3.623892, 2.776005, 39.719512], [3.62513, 2.813971, 47.948372], [5.80731, 5.816492, 25.360676], [5.808548, 5.854458, 33.589536], [5.809786, 5.892424, 41.818396], [2.90381, 2.912992, 25.360676], [2.905048, 2.950958, 33.589536], [2.906286, 2.988924, 41.818396], [2.9035, 2.9035, -0.0], [5.807929, 5.835475, 29.475107], [5.809167, 5.873441, 37.703966], [5.810405, 5.911407, 45.932826], [2.904429, 2.931975, 29.475107], [2.905667, 2.969941, 37.703966], [2.906905, 3.007907, 45.932826], [2.930711, 5.583297, 27.422816], [2.931949, 5.621263, 35.651676], [2.933187, 5.659229, 43.880536], [5.735971, 2.749522, 27.41178], [5.737209, 2.787488, 35.64064], [5.738447, 2.825454, 43.8695], [2.876909, 0.242687, 23.298536], [2.878147, 0.280653, 31.527396], [2.879385, 0.318619, 39.756256], [2.880623, 0.356585, 47.985116], [0.072887, 3.114428, 31.538432], [0.074125, 3.152394, 39.767292], [0.075363, 3.19036, 47.996152]]}, "structure_after_relaxing_A": {"symbols": ["O", "O", "O", "O", "O", "O", "O", "O", "O", "O", "O", "O", "O", "O", "O", "O", "O", "O", "O", "O", "O", "O", "O", "O", "O", "O", "O", "O", "O", "O", "O", "O", "O", "Zr", "Zr", "Zr", "Zr", "Zr", "Zr", "Zr", "Zr", "Zr", "Zr", "Zr", "Ba", "Ba", "Ba", "Pb", "Pb", "Pb", "Ba", "Ba", "Pb", "Pb", "Pb", "O", "O", "O", "O", "O", "O", "O", "O", "O", "O", "O", "O", "O", "O", "O", "O", "O", "O", "O", "O", "O", "O", "O", "O", "O", "O", "O", "O", "O", "O", "O", "O", "O", "O", "O", "O", "O", "O", "O", "Sc", "Sc", "Sc", "Lu", "Lu", "Lu", "Lu", "Lu", "Lu", "Lu", "Sc", "Sc", "Sc", "La", "La", "La", "Bi", "Bi", "Bi", "La", "La", "La", "La", "Bi", "Bi", "Bi"], "cell": [[5.807, 0.0, 0.0], [0.0, 5.807, 0.0], [0.004024, 0.12339, 50.047256]], "positions": [[1.153109, 1.789627, 49.537033], [1.261883, 1.641642, 8.232981], [1.329327, 1.558955, 16.696954], [4.155289, 1.251772, 8.474103], [4.175478, 1.252424, 17.002707], [1.746629, 4.81634, 49.639878], [1.651711, 4.555228, 8.473869], [1.618741, 4.503679, 16.873925], [4.545117, 4.165358, 8.714991], [4.545477, 4.148252, 17.172447], [0.198072, -0.134543, 2.10645], [0.136143, 0.253502, 10.592482], [0.211094, -0.130134, 19.077157], [2.63462, 2.900713, 2.162317], [2.649723, 2.767481, 10.592482], [2.677733, 2.874062, 19.074364], [1.369389, 1.502231, 4.487639], [1.261883, 1.641642, 12.951984], [1.358777, 1.554365, 21.533818], [4.194587, 1.269562, 4.184733], [4.155289, 1.251772, 12.710862], [4.146088, 1.209434, 21.049064], [1.564178, 4.457098, 4.365555], [1.651711, 4.555228, 12.711096], [1.727615, 4.595722, 21.512211], [4.504974, 4.182171, 4.022189], [4.545117, 4.165358, 12.469974], [4.585694, 4.133682, 20.857636], [5.626326, 5.551259, 6.364616], [5.670857, 5.553498, 14.829475], [3.196871, 3.025229, 6.371608], [3.157277, 3.039519, 14.829475], [3.36289, 2.774253, 23.225379], [-0.036377, 0.023699, -0.017012], [5.807, 5.807, 8.473986], [5.810298, 5.840622, 16.952363], [2.9035, 2.9035, 8.473986], [2.867038, 2.904595, 16.959421], [5.801712, 5.835435, 4.259259], [5.807, 5.807, 12.710979], [5.786324, 5.840769, 21.242553], [2.868942, 2.897951, 4.238895], [2.9035, 2.9035, 12.710979], [2.928949, 2.931234, 21.191565], [2.905092, 5.770593, 2.179899], [2.95886, 5.751603, 10.592482], [2.913312, 5.79306, 19.06704], [-0.000835, 3.116298, 2.206802], [0.133176, 2.770008, 10.592482], [-0.058347, 3.157553, 19.015856], [2.851084, 0.050782, 6.366432], [2.84814, 0.055397, 14.829475], [5.65166, 3.079245, 6.379645], [5.673824, 3.036992, 14.829475], [5.844667, 3.045272, 23.33821], [1.194847, 1.652388, 24.881511], [1.083087, 1.808966, 33.043776], [1.090138, 1.841734, 41.258877], [4.039274, 1.037699, 25.649331], [4.017861, 1.110354, 33.978918], [4.020868, 1.150188, 42.199784], [4.014893, 1.005053, 0.107249], [1.822981, 4.746151, 24.971437], [1.792235, 4.791562, 33.200154], [1.788819, 4.822133, 41.412204], [4.760161, 4.024761, 25.863669], [4.727009, 4.09295, 34.135298], [4.723539, 4.135939, 42.36165], [4.842578, 3.934303, 0.2025], [0.614604, 0.186301, 27.37051], [0.618353, 0.271706, 35.598196], [0.632865, 0.295623, 43.79984], [2.186316, 3.140384, 27.460381], [2.187442, 3.163877, 35.68842], [2.184956, 3.206503, 43.90197], [1.172241, 1.830626, 30.040687], [1.171282, 1.869085, 38.272884], [1.214002, 1.875956, 46.502956], [3.934239, 1.150222, 29.064963], [3.939555, 1.187715, 37.317736], [3.951058, 1.222694, 45.547979], [1.867299, 4.710351, 29.868426], [1.871779, 4.752167, 38.090196], [1.87831, 4.797358, 46.283589], [4.636267, 4.037459, 28.881878], [4.640051, 4.070796, 37.135048], [4.650814, 4.115068, 45.355117], [5.292797, 5.657998, 23.256404], [5.188771, 5.628516, 31.577302], [5.192981, 5.668176, 39.809738], [5.25412, 5.642978, 47.997627], [3.626775, 2.737088, 31.485557], [3.623892, 2.776005, 39.719512], [3.609468, 2.848344, 47.908729], [5.860479, 5.814153, 25.361819], [5.808548, 5.854458, 33.589536], [5.813699, 5.897739, 41.806567], [2.889507, 2.896241, 25.356609], [2.905048, 2.950958, 33.589536], [2.902233, 2.987395, 41.811275], [2.933206, 2.918773, 0.002758], [5.808188, 5.838189, 29.470528], [5.809167, 5.873441, 37.703966], [5.83733, 5.935937, 45.878949], [2.906777, 2.936226, 29.471169], [2.905667, 2.969941, 37.703966], [2.875358, 3.007057, 45.916593], [2.940172, 5.591364, 27.38788], [2.931949, 5.621263, 35.651676], [2.945858, 5.658079, 43.872131], [5.748239, 2.767004, 27.401656], [5.737209, 2.787488, 35.64064], [5.728335, 2.849605, 43.867703], [2.88206, 0.237192, 23.330274], [2.875896, 0.280671, 31.524855], [2.879385, 0.318619, 39.756256], [2.864046, 0.381595, 47.930013], [0.078313, 3.11593, 31.538101], [0.074125, 3.152394, 39.767292], [-0.003114, 3.25807, 48.055537]]}}, "run_times": ["r²SCAN relaxation of a strained layer in the DFT code, 4 runs (20 atoms): 61 to 220 s each on 16 vCPUs (Intel Xeon).", "r²SCAN bands and permittivity of a strained layer in the DFT code, 2 runs (20 atoms): 115 to 200 s each on 16 vCPUs (AMD EPYC, Intel Xeon).", "r²SCAN, HSE06, dielectric-dependent hybrid and spin–orbit levels of a strained layer in the DFT code, 2 runs (20 atoms): 209 to 273 s each on 16 vCPUs (AMD EPYC, Intel Xeon).", "r²SCAN relaxation of the superlattice (120 atoms): 749 s on 16 vCPUs (Intel Xeon)."]}